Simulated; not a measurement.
{"formula": "BaMg6Ag4", "space_group": "P-6m2", "property": "electron–phonon coupling and superconductivity", "method": {"name": "Harmonic phonons and their coupling to the electrons by linear response in r²SCAN, without spin–orbit coupling, and then the isotropic Eliashberg equations, with an assumed μ* of 0.13, the conventional value (arXiv:cond-mat/9604124), which we take at the phonons' root mean square energy", "program": "dft", "known_error": "In our tests on 39 superconductors it gave 0.3 to 5.5 times the measured transition temperature, and typically 1.3 times, on 20 its λ was typically 1.5 times the value inferred from experiment, and a few metals that hardly superconduct, or don't, got transitions of up to 12 K."}, "notes": ["The mesh of phonons stands for a supercell 14 Å wide. The electrons' smearing of 0.4 eV, with which the phonons were calculated, can hide a weak charge-density wave. For the sums over the Fermi surface, the phonons and their coupling were interpolated onto a much denser mesh.", "Our own script gets the gap at 0 K, which is Δ and not 2Δ, from the isotropic transition by Mitrović's fit, the coherence length from that gap, and the penetration depth from λ and the plasma energy, as means over directions for a crystal without defects."], "caution": "Some of these results are doubtful; see the notes after them.", "structure": {"cell": {"a": 7.949, "c": 4.58}, "sites": [["Ba", "1a", 0, 0, 0], ["Mg", "3j", 0.5332, 0.4668, 0], ["Mg", "3k", 0.2053, 0.7947, 0.5], ["Ag", "1c", "1/3", "2/3", 0], ["Ag", "3k", 0.7912, 0.2088, 0.5]], "relaxed_in": "r²SCAN", "starting_structure": "a calculated one from the Alexandria database"}, "values": {"electron_phonon_coupling_lambda": 0.47, "lambda_by_the_element_that_moves": {"Ba": 0.06, "Mg": 0.19, "Ag": 0.21}, "three_lowest_branches_share_of_lambda_percent": 30, "most_strongly_coupled_share_of_the_zone_that_gives_half_of_lambda_percent": 40, "superconducting_temperature_K": 0.49, "superconducting_temperature_at_other_mu_star_K": {"0.10": 0.93, "0.16": 0.23}, "superconducting_temperature_anisotropic_K": 0.53, "superconducting_temperature_by_mcmillans_formula_K": 0.63, "superconducting_temperature_by_allen_and_dynes_formula_K": 0.64, "superconducting_gap_meV": 0.075, "london_penetration_depth_nm": 52, "coherence_length_nm": 1000, "sommerfeld_coefficient_with_phonon_enhancement_mJ_per_K2_per_mol_of_formula_units": 24, "states_of_both_spins_at_fermi_level_per_eV_per_atom": 0.64, "plasma_energy_eV": 4.6, "root_mean_square_fermi_speed_1e6_m_per_s": 0.54, "coupling_weighted_logarithmic_mean_phonon_energy_meV": 11, "coupling_weighted_root_mean_square_phonon_energy_meV": 16, "lambda_times_mean_square_phonon_energy_meV2": 120, "phonon_energy_below_which_half_of_lambda_lies_meV": 9.4, "highest_phonon_energy_meV": 32}, "ground_state": {"method": "r²SCAN", "program": "dft", "energy_above_hull_meV_per_atom": 31, "magnetic_order": "none"}, "notes_on_the_results": {"notes": ["The anisotropic transition temperature is from equations that let the gap vary over the Fermi surface, and follow the density of states away from the Fermi level. At a quarter of that temperature, the middle 90% of the states at the Fermi level have gaps of 0.064 to 0.093 meV, a spread of 36% of their mean. With a transition under 1 K, that spread is unsure, and isn't among the values.", "With an eighth of the points on the mesh for the Fermi surface, λ comes out within 1%, and the transition within 0.1 K. The density of states on the mesh for the Fermi surface is 4% above the converged one, so λ is probably about as much too high. The figure that is given for the states at the Fermi level is the converged one, and not the mesh's. The phonons' own mesh wasn't refined. At q = (0, 0, 0.5) and q = (0.5, 0, 0.5) in the reciprocal axes of the cell that is given, where a distortion would double the primitive cell, the phonons are merely interpolated, so an instability there could be missed."]}, "run_times": {"this_property": ["r²SCAN single point, 2 runs (11 atoms): 10 s (45 k-points) and 54 s (539 k-points) on 4 vCPUs (Intel Xeon).", "r²SCAN relaxation (11 atoms, 200 k-points, 2 steps): 9 s on 16 vCPUs (Intel Xeon).", "r²SCAN DFPT electron–phonon coupling with its ground state, Boltzmann resistivity and Eliashberg equations (11 atoms, 96 k-points, 12-point q-mesh, 2,592-point fine k- and q-mesh): 12 min on 60 vCPUs (Intel Xeon).", "Together these used 12 vCPU-hours."]}}